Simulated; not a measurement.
{"formula": "Li2Mn3RhO8", "space_group": "C2/m", "property": "band gap", "method": {"name": "HSE06, without phonons or spin–orbit coupling", "program": "dft", "known_error": "In our tests on 44 magnetic insulators of 3d metals, HSE06 missed the measured gap, mostly an edge of absorption, by 0.7 eV on average, and was usually too wide."}, "notes": ["The least direct gap is taken within one spin.", "HSE06's band edges were sought on its k-mesh, at points where the ground state's bands lie at or near their edges, and where its own levels pointed to a narrower gap. So a place that symmetry doesn't fix is usually taken from those bands, and is only rough.", "HSE06 can hold up moments and open a false gap in a compound that is really a metal, as many with one d electron or a mixed valence are.", "Coordinates of k are in the reciprocal axes of the conventional cell.", "The remaining notes are on the crystal's structure and ground state.", "r²SCAN+U can choose the wrong magnetic order, or give one to a crystal that really has none."], "structure": {"cell": {"a": 10.27, "b": 5.727, "c": 5.854, "beta": 123.98}, "sites": [["Li", "4i", 0.3852, 0, 0.1383], ["Mn", "2a", 0, 0, 0], ["Mn", "4f", 0.25, 0.25, 0.5], ["Rh", "2c", 0, 0, 0.5], ["O", "4i", 0.2395, 0, 0.7094], ["O", "4i", 0.2584, 0, 0.2934], ["O", "8j", 0.026, 0.2312, 0.2624]], "relaxed_in": "r²SCAN+U (U = 1.7 eV on Mn)", "starting_structure": "a guess, made by putting other elements into another crystal's structure, and relaxing or resizing it with learned potentials"}, "values": {"band_gap_eV": 1.71, "gap_type": "indirect", "valence_top_at": "Γ", "conduction_bottom_at": "zone-boundary point k = (1, 0, 0)", "least_direct_gap_eV": 2.35, "least_direct_gap_at": "near k = (0.45, 0.43, −0.29)", "sizes_of_the_largest_moments_within_atomic_spheres_μB": {"Mn": 3.34}}, "ground_state": {"method": "r²SCAN+U", "program": "dft", "energy_above_hull_meV_per_atom": 1, "band_gap_eV": 0.41, "magnetic_order": "ferromagnetic"}, "notes_on_the_results": {"notes": ["Both edges belong to the majority spin.", "The remaining notes are on the crystal's structure and ground state.", "The gap depends on the magnetic order: on the k-points of the final runs in r²SCAN+U, an order with opposed spins at +2.0 meV per Mn has a gap about 0.4 eV wider than the given order's."]}, "run_times": {"this_property": ["HSE06 single point with band energies (14 atoms, 48 k-points, bands at 3 k-points, spin-polarised): 40 s on 16 vCPUs (Intel Xeon)."]}}